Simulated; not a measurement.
{"formula": "HfMnGa5", "space_group": "P4/mmm", "property": "electric field gradients and quadrupole couplings", "method": {"name": "r²SCAN", "program": "dft", "known_error": "In our tests on 74 crystals, none a known magnet or with a U, 83 quadrupole couplings lay typically 10% from the measured ones, but small ones can be far off, and in four salts with nearly degenerate d orbitals Fe's Mössbauer splittings were mostly 1.6 to 3 times too large."}, "notes": ["The gradients are for atoms at rest. Vzz is the tensor's principal value of largest size. A coupling is the size of eQVzz/h, for the isotope's tabulated quadrupole moment Q (Stone, IAEA, INDC(NDS)-0833, 2021). A site's number counts its element's sites in the structure's order.", "Spin–orbit coupling is left out, which can move the gradients at and beside Hf. In our tests it moved some heavy elements' by next to nothing, and Bi's in Bi₂Se₃ by over half.", "The gradients are those of the magnetic state, whose order, uneven filling of the orbitals or slight distortion can give a site a gradient or an asymmetry that the structure's symmetry forbids. Where it makes a site's atoms differ, the largest is given. An NQR line leaves out the hyperfine field of that order, which would split it.", "The remaining notes are on the crystal's structure and ground state.", "r²SCAN can give a metal moments that are too large, or that the real one lacks, and can choose the wrong order."], "caution": "Some of these results are doubtful; see the notes after them.", "structure": {"cell": {"a": 4.144, "c": 6.706}, "sites": [["Hf", "1a", 0, 0, 0], ["Mn", "1b", 0, 0, 0.5], ["Ga", "1c", 0.5, 0.5, 0], ["Ga", "4i", 0, 0.5, 0.3005]], "relaxed_in": "r²SCAN", "starting_structure": "a calculated one from the Alexandria database"}, "values": {"sites": {"Hf": {"Vzz_1e21_V_per_m2": -9.39, "asymmetry": 0.0, "isotope": "177Hf", "quadrupole_coupling_size_MHz": 765, "highest_NQR_line_MHz": 164}, "Mn": {"Vzz_1e21_V_per_m2": 2.07, "asymmetry": 0.0, "isotope": "55Mn", "quadrupole_coupling_size_MHz": 16.5, "highest_NQR_line_MHz": 4.96}, "Ga1": {"Vzz_1e21_V_per_m2": 6.88, "asymmetry": 0.0, "Vzz_axis": "along c", "isotope": "69Ga", "quadrupole_coupling_size_MHz": 28.5, "highest_NQR_line_MHz": 14.2}, "Ga2": {"Vzz_1e21_V_per_m2": 11.7, "asymmetry": 0.56, "Vzz_axis": "at right angles to c", "isotope": "69Ga", "quadrupole_coupling_size_MHz": 48.6, "highest_NQR_line_MHz": 25.5}}}, "ground_state": {"method": "r²SCAN", "program": "dft", "energy_above_hull_meV_per_atom": 37, "magnetic_order": "antiferromagnetic"}, "notes_on_the_results": {"notes": ["By Löwdin's projections, Ga1's p orbital along the axis of Vzz holds 0.59 electrons, and the two across it 0.75 each on average; Ga2's p orbital along the axis of Vzz holds 0.56 electrons, and the two across it 0.80 each on average. These counts move charge from anions to cations, so they compare only between sites with like neighbours, and to about 0.03 electron. In our tests such counts followed large changes of a gradient, but not always those of about 10%.", "At Hf and Mn, a coarser mesh of k-points may change the gradient by up to a quarter, or by 0.04 × 10²¹ V/m² where it is small."]}, "run_times": {"this_property": ["r²SCAN single point with electric field gradients, 2 runs (14 atoms, spin-polarised): 30 s (392 k-points) and 54 s (864 k-points) on 16 vCPUs (AMD EPYC).", "r²SCAN single point (14 atoms, 392 k-points, spin-polarised): 36 s on 16 vCPUs (AMD EPYC).", "Together these used 32 vCPU-minutes."]}}